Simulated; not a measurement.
{"formula": "CsYZnTe3", "space_group": "Cmcm", "property": "Bader charges", "method": {"name": "r²SCAN+rVV10, with Bader's analysis of the density", "program": "our DFT code", "known_error": "In our tests on over 100 crystals, our DFT code's and VASP's mean charges of an element differed by 0.01 e in the median, and by about 0.3 e at most, in perchlorates, where our DFT code's match a calculation with all the electrons."}, "notes": ["Sites are numbered by element in the order of the structure's list, and are given only where an element's atoms differ by 0.05 e or more.", "A Bader charge is not an oxidation state: in a salt it's usually smaller, and in an alloy it also counts how the atoms share the space.", "Our own script averages the atoms' charges, and gives any maximum of the density on a bond between two like atoms of a non-metal or metalloid to those atoms.", "The values leave out spin–orbit coupling.", "The remaining notes are on the crystal's structure and ground state.", "The gap in r²SCAN+rVV10 is typically 20 to 30% too narrow, by our tests.", "With spin–orbit coupling a gap in r²SCAN+rVV10 is usually too narrow, so it needn't be nearer the real one than the gap without."], "structure": {"cell": {"a": 4.385, "b": 16.731, "c": 11.638}, "sites": [["Cs", "4c", 0, 0.2557, 0.25], ["Y", "4a", 0, 0, 0], ["Zn", "4c", 0, 0.5404, 0.25], ["Te", "4c", 0, 0.9419, 0.25], ["Te", "8f", 0, 0.3768, 0.5574]], "relaxed_in": "r²SCAN+rVV10", "starting_structure": "a measured one from the Crystallography Open Database"}, "values": {"mean_charges_e": {"Cs": 0.79, "Y": 1.87, "Zn": 0.53, "Te": -1.06}, "charges_of_unlike_sites_e": {"Te1": -1.02, "Te2": -1.08}, "mean_basin_volumes_Å3": {"Cs": 39.0, "Y": 16.2, "Zn": 16.5, "Te": 47.3}}, "ground_state": {"method": "r²SCAN+rVV10", "program": "our DFT code", "energy_above_hull_meV_per_atom": 0, "magnetic_order": "none"}, "run_times": {"this_property": ["Our DFT code, r²SCAN+rVV10 single point with Bader charges (12 atoms, 120 k-points): 41 s on 4 vCPUs (AMD EPYC)."]}}